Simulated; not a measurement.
{"formula": "YScW2N6", "space_group": "C2/c", "property": "Seebeck coefficient against doping and temperature", "of": {"carriers": "holes"}, "method": {"name": "Boltzmann equation at a constant relaxation time, on HSE06's bands with spin–orbit coupling, as our own script fitted them to its levels and r²SCAN's", "program": "The DFT code and BoltzTraP2 26.3.1", "known_error": "In our only tests with gaps over 1 eV in r²SCAN, on three oxides and TiCoSb, whose gaps reach 2.2 eV, it fell short of all 14 measured coefficients, typically by a third."}, "notes": ["BoltzTraP2 interpolated the bands from 304 k-points that symmetry leaves distinct, and misses further points near the edges by about 1 meV.", "Each mass is that of one parabolic band with as many holes and the same conductivity or Seebeck coefficient.", "The values without an axis are for grains of all orientations side by side. In so low a symmetry the axes are the conductivity's principal ones, which are found anew at each doping and temperature.", "While one sign of carrier conducts, the coefficient depends on how the relaxation time changes with energy, and not on its length. The second set of values has scattering in proportion to the density of states, which in doped crystals missed measurements by more, nearly always falling short, and sometimes had the wrong sign.", "The highest power factor is sought among the dopings of 10¹⁷ to 10²¹ per cm³ that give the coefficient the carriers' own sign, and leave the Fermi level within 0.5 eV of the gap.", "Doping only moves the Fermi level in the static crystal's bands, which is crude at 10²¹ per cm³. Phonon drag and polarons are left out, and whether the crystal can be so doped or so heated isn't calculated.", "The remaining notes are on the crystal's structure and ground state.", "The gap in r²SCAN is typically 20 to 30% too narrow, by our tests."], "values": {"net_doping_per_cm3": [1e+18, 1e+19, 1e+20, 1e+21], "seebeck_coefficient_microvolt_per_K": {"300 K": [552, 355, 172, 53], "600 K": [652, 454, 262, 108], "900 K": [717, 519, 324, 149]}, "seebeck_coefficient_with_scattering_by_density_of_states_microvolt_per_K": {"300 K": [489, 293, 118, -4], "600 K": [582, 384, 192, 28], "900 K": [640, 442, 246, 67]}, "seebeck_coefficient_by_axis_microvolt_per_K": {"best conducting": {"300 K": [559, 362, 178, 49], "600 K": [654, 456, 263, 100], "900 K": [713, 514, 318, 140]}, "second": {"300 K": [553, 356, 173, 62], "600 K": [662, 464, 272, 127], "900 K": [734, 535, 341, 169]}, "third": {"300 K": [532, 335, 149, 51], "600 K": [628, 430, 239, 93], "900 K": [698, 500, 305, 139]}}, "conductivity_over_relaxation_time_1e18_per_ohm_m_s": {"300 K": [0.028, 0.28, 2.6, 18], "600 K": [0.022, 0.22, 2.1, 15], "900 K": [0.017, 0.16, 1.6, 13]}, "conductivity_over_relaxation_time_by_axis_1e18_per_ohm_m_s": {"best conducting": {"300 K": [0.044, 0.44, 4.2, 31], "600 K": [0.036, 0.36, 3.5, 26], "900 K": [0.027, 0.27, 2.6, 21]}, "second": {"300 K": [0.023, 0.23, 2.2, 16], "600 K": [0.019, 0.19, 1.8, 15], "900 K": [0.015, 0.15, 1.5, 13]}, "third": {"300 K": [0.016, 0.16, 1.4, 7.0], "600 K": [0.01, 0.1, 0.97, 6.0], "900 K": [0.0071, 0.071, 0.68, 4.9]}}, "fermi_level_below_the_valence_band_top_eV": {"300 K": [-0.1, -0.04, 0.03, 0.18], "600 K": [-0.27, -0.15, -0.02, 0.15], "900 K": [-0.47, -0.29, -0.1, 0.11]}, "conductivity_mass_in_electron_masses": {"300 K": [1.0, 1.0, 1.1, 1.6], "600 K": [1.3, 1.3, 1.3, 1.8], "900 K": [1.7, 1.7, 1.8, 2.2]}, "seebeck_mass_in_electron_masses": {"300 K": [1.6, 1.6, 1.6, 1.8], "600 K": [1.7, 1.7, 1.7, 2.0], "900 K": [1.9, 1.9, 1.9, 2.0]}, "highest_power_factor_over_relaxation_time_1e10_W_per_m_K2_s": {"300 K": 7.9, "600 K": 19, "900 K": 29}, "doping_at_that_power_factor_per_cm3": {"300 K": 1e+20, "600 K": 5e+20, "900 K": 8e+20}, "seebeck_coefficient_at_that_power_factor_microvolt_per_K": {"300 K": 145, "600 K": 150, "900 K": 165}, "gap_of_these_bands_eV": 2.95}, "structure": {"cell": {"a": 11.277, "b": 9.448, "c": 6.204, "beta": 114.81}, "sites": [["Y", "4e", 0, 0.0959, 0.25], ["Sc", "4e", 0, 0.7289, 0.25], ["W", "8f", 0.2064, 0.4146, 0.187], ["N", "8f", 0.1131, 0.1084, 0.6708], ["N", "8f", 0.1223, 0.2504, 0.1483], ["N", "8f", 0.145, 0.462, 0.8657]], "relaxed_in": "r²SCAN", "starting_structure": "a calculated one from the Alexandria database"}, "ground_state": {"method": "r²SCAN", "program": "dft", "energy_above_hull_meV_per_atom": 35, "magnetic_order": "none"}, "notes_on_the_results": {"notes": ["The bands are r²SCAN's, corrected by a fit to HSE06's own levels at 38 k-points. Near the edges the fit misses a point that is left out of it by about 3 meV, on average.", "The bands have a gap of 2.95 eV, against a gap of 2.26 eV in r²SCAN with spin–orbit coupling.", "Within 0.3 eV of their top, the valence bands have maxima at a point near k = (0, 0.33, 0) (2 valleys) and at Γ (one valley, 0.25 eV lower). Here k is in the reciprocal axes of the conventional cell. Valleys with a barrier of under 15 meV between them count as one."]}, "run_times": {"this_property": ["r²SCAN+SOC single point with band energies, 8 runs (20 atoms, 32 k-points): from 11 s (bands at 7 k-points) to 71 s (bands at 88 k-points) on 16 vCPUs, summing to 4.2 min.", "Gaussian-process model of a hybrid's correction to the bands, 3 runs: 2 s each on 4 vCPUs (Intel Xeon), summing to 6 s.", "HSE06+SOC single point with band energies, 3 runs (20 atoms, 18 k-points, light settings): from 64 s to 2.0 min (both of those: bands at 9 k-points) on 32 vCPUs (Intel Xeon), summing to 4.5 min.", "BoltzTraP2, band interpolation and Boltzmann transport (20 atoms, 14 bands, 304 irreducible k-points): 5 s on 4 vCPUs (Intel Xeon).", "BoltzTraP2, band interpolation and search for valleys (20 atoms, 14 bands, 304 irreducible k-points): 2 s on 4 vCPUs (Intel Xeon).", "Together these used 3.5 vCPU-hours."]}}